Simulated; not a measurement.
{"formula": "Ba3SrP2N6", "space_group": "P-3m1", "property": "dielectric response", "method": {"name": "r²SCAN perturbation theory, at 0 K", "program": "dft", "known_error": "In our tests against measurements, in r²SCAN, electronic permittivities of main-group and closed-shell compounds were typically 4% too high (65 crystals)."}, "notes": ["In our tests on crystals that have gaps under 1.5 eV and no Pb or Bi, the electronic permittivity was up to 40% off.", "The indices and the reflectance, at normal incidence, hold well below the gap and above the vibrations, and the polarisability is by Clausius and Mossotti's relation. A single permittivity is a mean over directions, and the single index and the reflectance follow from the mean electronic permittivity. The principal indices are listed lowest first, and the birefringence is their spread.", "Tensors have x along a and y in the plane of a and b, and a Born tensor is that of the atom at its site's listed position, with a row for each direction of the field. An element's sites are numbered in the structure's order.", "The listed frequencies are harmonic, at Γ and transverse, with each degenerate set given once, and a negative one is imaginary. Stability away from Γ wasn't calculated."], "caution": "Some of these results are doubtful; see the notes after them.", "structure": {"cell": {"a": 6.107, "c": 7.198}, "sites": [["Ba", "1a", 0, 0, 0], ["Ba", "2d", "1/3", "2/3", 0.2928], ["Sr", "1b", 0, 0, 0.5], ["P", "2d", "1/3", "2/3", 0.7387], ["N", "6i", 0.1842, 0.8158, 0.7308]], "relaxed_in": "r²SCAN", "starting_structure": "a calculated one from the Alexandria database"}, "values": {"static_permittivity": null, "electronic_permittivity": 4.43, "ionic_permittivity": null, "refractive_index": 2.1, "principal_refractive_indices": [1.94, 2.182, 2.182], "birefringence": 0.241, "reflectance_below_the_gap": 0.127, "electronic_polarisability_Å3_per_formula_unit": 29.6, "static_permittivity_tensor": null, "electronic_permittivity_tensor": [[4.76, 0, 0], [0, 4.76, 0], [0, 0, 3.76]], "born_charges_e": [{"site": "Ba1", "mean": 2.91, "tensor": [[2.58, 0, 0], [0, 2.58, 0], [0, 0, 3.55]]}, {"site": "Ba2", "mean": 2.67, "tensor": [[2.87, 0, 0], [0, 2.87, 0], [0, 0, 2.25]]}, {"site": "Sr", "mean": 2.67, "tensor": [[2.72, 0, 0], [0, 2.72, 0], [0, 0, 2.58]]}, {"site": "P", "mean": 1.79, "tensor": [[3.04, 0, 0], [0, 3.04, 0], [0, 0, -0.72]]}, {"site": "N", "mean": -2.42, "tensor": [[-3.13, 0.48, 0.1], [0.48, -2.58, -0.06], [0.07, -0.04, -1.53]]}], "infrared_active_frequencies_cm-1": [69, 76, 102, 161, 167, 200, 204, 455, 492, 974, 1086], "permittivity_that_each_adds": null, "other_optical_frequencies_cm-1": [-71, 43, 59, 71, 141, 194, 262, 479, 500, 979, 1089], "highest_polar_longitudinal_frequency_cm-1": 1147}, "ground_state": {"method": "r²SCAN", "program": "dft", "energy_above_hull_meV_per_atom": 65, "magnetic_order": "none"}, "notes_on_the_results": {"notes": ["The least direct gap is only 0.97 eV in r²SCAN, whose gaps are usually too narrow, so the electronic permittivity and the figures that grow with it may be too large. In our tests r²SCAN's ε∞ was 7% above measurement in GaAs, but 29% in Cu₂O, whose band edge has d states.", "The static permittivity is too unsure to count as a result. A vibration at Γ is imaginary, at 71i cm⁻¹, so in r²SCAN the crystal would distort, unless zero-point motion or heat holds it. The ions' response holds only at a minimum. Moving the atoms along the vibration at 71i cm⁻¹ would lower the space group to P-3. As calculated, the static permittivity would be 23.1 in the plane of a and b and 13.5 along c, with a mean of 19.9.", "The lowest optical vibration's kinetic energy is 100% N, and the highest one's 62% N and 38% P.", "The structure's symmetry forbids piezoelectricity.", "The remaining notes are on the crystal's structure and ground state.", "At its size, the gap in r²SCAN is typically 20 to 40% too narrow, by our tests, and can be under half the real one."]}, "run_times": {"this_property": ["r²SCAN DFPT Γ-point phonons, permittivity and Born charges with their ground state (12 atoms, 5×5×5 k-mesh, further k-points of its own for the field's response): 25 s on 16 vCPUs (AMD EPYC)."]}}